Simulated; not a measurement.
{"formula": "Zn2VN3", "space_group": "Cmc2_1", "property": "elastic stiffness", "method": {"name": "r²SCAN, from the stresses under strains of about 1% with the atoms relaxed, at 0 K", "program": "dft", "known_error": "In our tests of r²SCAN on semiconductors and insulators without moments, the bulk modulus was typically 6% from the measured one (167 crystals), and the shear modulus 4%, mostly too high (57)."}, "notes": ["The constants are the independent ones, in Voigt's notation, with x along a and y in the plane of a and b.", "The first three moduli are a polycrystal's, as Hill's means of Reuss's and Voigt's bounds, and they give the sound speeds and the Debye temperature. The hydrostatic bulk modulus is a single crystal's, in the limit of zero pressure. The minimum conductivity is Cahill's estimate of what vibrations alone would carry in the same solid fully disordered, at high temperature, and isn't the crystal's.", "An elastically stable crystal can still have unstable vibrations.", "The remaining notes are on the crystal's structure and ground state.", "The gap in r²SCAN is typically 20 to 30% too narrow, by our tests."], "values": {"bulk_modulus_GPa": 171, "shear_modulus_GPa": 67.1, "young_modulus_GPa": 178, "poisson_ratio": 0.33, "elastically_stable": true, "elastic_constants_GPa": {"C11": 268, "C12": 118, "C13": 114, "C22": 265, "C23": 127, "C33": 285, "C44": 58.9, "C55": 61.3, "C66": 64.7}, "density_g_per_cm3": 5.4, "hydrostatic_bulk_modulus_GPa": 170, "bulk_modulus_bounds_GPa": [170, 171], "shear_modulus_bounds_GPa": [66.7, 67.5], "universal_anisotropy_index": 0.07, "bulk_over_shear_modulus": 2.54, "young_moduli_along_x_y_z_GPa": [201, 188, 208], "linear_compressibilities_along_x_y_z_per_TPa": [2.1, 1.99, 1.78], "longitudinal_sound_speed_km_per_s": 6.94, "transverse_sound_speed_km_per_s": 3.52, "mean_sound_speed_km_per_s": 3.95, "debye_temperature_K": 522, "minimum_lattice_thermal_conductivity_W_per_m_K": 1.5}, "structure": {"cell": {"a": 9.475, "b": 5.555, "c": 5.225}, "sites": [["Zn", "8b", 0.1665, 0.1642, 0], ["V", "4a", 0, 0.337, 0.4885], ["N", "4a", 0, 0.3548, 0.8453], ["N", "8b", 0.1524, 0.1803, 0.3869]], "relaxed_in": "r²SCAN", "starting_structure": "a calculated one from the Materials Project"}, "ground_state": {"method": "r²SCAN", "program": "dft", "energy_above_hull_meV_per_atom": 0, "magnetic_order": "none"}, "run_times": {"this_property": ["r²SCAN relaxation in a fixed cell for the elastic constants, 6 runs (12 atoms, 128 k-points): from 21 s (5 steps) to 2.2 min (4 steps) on 4 vCPUs, summing to 5.9 min."]}}